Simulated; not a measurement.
{"title": "A matched pair for the selective deposition of Ru: Ru(EtCp)₂, with Hhfac as the inhibitor, on Ru(0001) and on SiOCH", "precursor": "Ru(EtCp)₂ [bis(ethylcyclopentadienyl)ruthenium]", "inhibitor": "Hhfac [hexafluoroacetylacetone (enol)]", "co-reactant": "H₂ [hydrogen]", "series": ["Selective deposition: Ru(EtCp)₂ [bis(ethylcyclopentadienyl)ruthenium], after each inhibitor, on two surfaces. The first is bare Ru(0001), and the second is methylated amorphous SiO₂ (a model of SiOCH), with 2.8 Si–CH₃ and 1.4 OH per nm²"], "method": "Plane-wave PAW DFT, on periodic slabs. Learned potentials quenched any glass and proposed the poses and paths, and r²SCAN+rVV10 refined the lowest, so it gives the structures, bond lengths and charges. The other functionals' energies are single points on those structures, with hybrids only where the slab has a gap. A lower pose or path may exist, and only a few sorts of first reaction were searched. On a layer those were up to three sorts at what is left of the surface, and one attack on the inhibitor.", "known_errors": "Such calculations failed our test of whether they predict a measured selectivity. A kinetic rule, which we fixed beforehand, turned their energies into a call of growth on one surface, on the other, or with no selectivity. It was right for 22 of 50 published cases (44%), where always saying “no selectivity” is right for 25. Of the 25 selective cases it got 6 and had 3 backwards, and it called 9 of the other 25 selective. Where all the functionals agreed it was right for 19 of 38. On 24 further cases it got 11, as does that same guess. This tests the slabs, the energies and that rule together, and says nothing of any one energy's accuracy. The simpler comparisons of rates that are given here weren't tested themselves, and neither they nor the methods' agreement should be read as a forecast of whether or where a film grows. Each surface is one small, ideal patch, which is taken to stay as it is. A rate is that of the most reactive site that was found, however scarce, so a face with few such sites can seem as reactive as one with many. Steps, grain boundaries, dirt, later reactions, the precursor's decomposition in the gas and the growth of nuclei are left out, so a ratio of first steps' rates isn't a film's selectivity. This method's transition states missed our check against measurements: r²SCAN+rVV10 put 18 of 19, mostly of small molecules on silicon and metals, lower against the gas than experiments do, and was off by 0.38 eV on average (76% of their mean size, or 3.7 decades in a rate at 250 °C), and rev-vdW-DF2 by 0.30 eV (59%). A second check judged r²SCAN+rVV10's mean errors by pass marks that we fixed beforehand. Its measurements are mostly of small molecules, and its desorptions mostly of weakly bound ones, near 200 K. The 55 free-energy barriers to desorption from metals were 22% off, mostly too high, which passes, but is no better than guessing one value for all (rev-vdW-DF2 was 30% off, mostly too low, and misses). Without Au and Ag r²SCAN+rVV10's error is 32%, which would miss. The 31 on bare oxides and graphite were 18% off, which passes (rev-vdW-DF2 was 29% off, and misses). The 20 prefactors of desorption were 1.5 decades off, mostly too high, which only just passes, but is no better than guessing one value for all. The 16 free-energy barriers to a first reaction on metals were 26% off, mostly too low, which misses (rev-vdW-DF2 was 26% off, mostly too low, and misses). The 14 free-energy barriers to a layer's decomposition on metals were 51% off, mostly too high, which misses, and is no better than guessing one value for all (rev-vdW-DF2 was 50% off, and misses). The worst was four times too high, in a perfect layer that left its fragments no free site, and 3 more layers gave no value. The 10 chances that a precursor reacts at a collision were 4.2 decades off, too high in 8, which misses, and is no better than guessing one value for all (rev-vdW-DF2 was 4.0 decades off, too high in 8, and misses). About half of those references are our estimates from the dose that saturates a face, whereas the calculation is for its best site. The 12 chances that H₂ or CH₄ reacts at a collision with a metal were 1.6 decades off, too high in 12, which passes (rev-vdW-DF2 was 1.0 decades off, too high in 10, and passes). The 43 full layers' densities were 27% off, which misses. On metals the outcome was right for 42 of 43 molecules that react on heating, and 18 of 27 that leave whole, which misses. Another 5 of its slowest cases hadn't ended. No rate was checked for a precursor of Mo, Ru or Hf, on a native oxide, or for any precursor on a layer. The SiOCH slab may not be in its lowest form. ", "definitions": "Energies are electronic ones, in eV, with no zero-point term. A binding energy, a top and a reaction energy count from the surface and the molecule apart, and are negative where they lie lower. A reaction's top is its highest saddle, or what stands in for one, and its products may lie higher still. Its barrier is that top above the whole molecule's bound state, as it's given. No barrier was searched between that state and the gas or a path's start, so the desorption barrier is taken as the binding's size. A reaction's values are those of the site where its path was followed, and its product may lie lower at another. A table of the fastest reaction's rates takes each method's own fastest at each temperature. But on a layer each reaction's way in from the gas was followed too, and gives the top where it's the harder step. A layer's loss counts from the intact layer, with any co-reactant apart. It's that of one of the better-held molecules, so a weaker one may go sooner, and the last ones later. A method that has no value for it is given r²SCAN+rVV10's in the fates. Those and the uptakes are a freshly dosed layer's, before any co-reactant. A star marks what is bound to the surface, and ·H a molecule or ligand that has taken up a hydrogen.", "rates": {"about": "Rates are by transition-state theory, from each named method's energies on r²SCAN+rVV10's structures, with a value for each temperature. The spread is the range of the methods' logarithms. rev-vdW-DF2 and optB88-vdW are close kin, so their agreement shows little. Gases are ideal, with their translation, rigid rotation, symmetry number and spin. Calculated vibrations are r²SCAN+rVV10's harmonic ones, of the whole molecule and of the surface's light atoms that it engages. A small imaginary one counts as real, and any under 50 cm⁻¹ is raised to that. Estimated vibrations come from a rule of ours, which turns a gas's rigid motions into soft vibrations and is fitted to calculated ones, so their prefactors are only typical ones. On 919 calculated states, most of them outside that fit, it misses the free energy's thermal part by 12% on average (about 13-fold in a rate at 280 °C), and by far more with bulky ligands, so it's shifted to match a like calculated state where there is one. For a bulky precursor that is bonded or reacting on an insulator's layer, that shift instead comes from fits of ours to how tightly its structure is held, made on about 4,000 calculated states. With each face left out in turn, they miss those states' thermal part by 5% on average (about threefold in a rate at 250 °C). They're less sure in the most crowded states, and at a top that is no saddle. On a conductor's layer the same fits are used, and are less sure, since they were made on insulators. They're corrected there by half of their mean miss on the clean face, for that precursor or else for others. Every site is taken to cover 0.2 nm², to match the calculated one, to ignore its neighbours and to trap each molecule that strikes it while it's empty. Desorption follows from that by detailed balance. “At once” marks a constant over kT/h, about 10¹³ s⁻¹, where this theory fails and no spread is given. A reaction's rate is how fast an unreacted site is converted for good, if that were its only reaction. A product can fall back until its by-product leaves, or until a further step uses it up, which is assumed to take a second. Only the time that a site spends unreacted is counted, so a rate can exceed that step's. A layer's group that leaves as a molecule counts as lost only once it's in the gas. An H atom that splits off an arriving molecule on a metal is assumed not to return. The rate includes the wait for a molecule, so it can't exceed the collisions, and methods that all reach that limit may still differ on the barrier. Tunnelling, other conformers and a weakly bound molecule's free gliding are left out, so the spread isn't the whole error. These are single steps on an ideal face, and not rates of growth.", "celsius": [150, 250, 350], "pressures_Pa": {"precursor": 10, "inhibitor": 100, "co-reactant": 100}}, "surfaces": {"Ru(0001)": {"is": "bare Ru(0001)", "work_function_eV": {"r²SCAN+rVV10": 5.15}}, "SiOCH": {"is": "methylated amorphous SiO₂ (a model of SiOCH), with 2.8 Si–CH₃ and 1.4 OH per nm²", "note": "This is one patch of 1.5 nm² of one glass, whose sites differ from each other and from other patches'. It has strained small rings, and hollows about 5 Å deep. Its methyls are all on top, where a real low-k film also has them inside, and often pores.", "slab's_band_edges_from_the_vacuum_eV": {"r²SCAN+rVV10": {"highest_filled": -7.73, "lowest_empty": -1.43}, "HSE06-D3(BJ)": {"highest_filled": -8.57, "lowest_empty": -1.24}}}}, "precursor_on_the_clean_surfaces": {"Ru(0001)": {"cell": "1.01 nm², 64 atoms before the gas, 3×3 k-points and 510 eV", "doubts": ["Some of these results are doubtful; see the notes after them."], "whole_molecule": {"held_by": "3 bonds between its Ru and the face's Ru and 5 bonds between its C and the face's Ru", "shortest_distances_Å": {"its Ru to the face's Ru": 2.56, "its C to the face's Ru": 2.14}, "its_most_stretched_bond": "Ru–C, by 114%", "bader_charge_of_the_bound_molecule_e": -0.38, "binding_energy_eV": {"r²SCAN+rVV10": -3.15, "rev-vdW-DF2": -2.7, "optB88-vdW": -2.62, "spread": "0.53 eV (17%)"}, "vibrations": "calculated", "desorption": {"log10_prefactor_per_second_at_250_C": 18.1, "log10_rate_constant_per_second": {"r²SCAN+rVV10": [-20.3, -13.0, -8.0], "rev-vdW-DF2": [-15.0, -8.6, -4.3], "optB88-vdW": [-14.0, -7.9, -3.7], "spread": [6.3, 5.1, 4.3]}}}, "fastest_reaction_by_r²SCAN+rVV10_at_250_C": {"equation": "Ru(EtCp)₂ → C₁₄H₁₇Ru* + H*, by C–H scission", "doubts": ["Its top is the highest structure on the lowest way through all that DFT's search calculated, and may be no true saddle.", "Some of these results are doubtful; see the notes after them."], "sort": "scission of one of its C–H bonds", "lengths_at_its_top_Å": {"C–H, parting": 1.44}, "bader_charge_of_the_gas's_atoms_at_its_end_e": -0.59, "barrier_eV": {"r²SCAN+rVV10": 0.21, "rev-vdW-DF2": 0.18, "optB88-vdW": 0.22, "spread": "0.04 eV (19%)"}, "reaction_energy_eV": {"r²SCAN+rVV10": -3.94, "rev-vdW-DF2": -3.44, "optB88-vdW": -3.31, "spread": "0.63 eV (16%)"}, "vibrations": "calculated", "log10_prefactor_per_second_at_250_C": 13.0, "notes_on_the_results": {"doubts": ["An approximate top stands in for its transition state, so its rate is rough.", "On its path the molecule comes near its periodic image, so the values include that contact."]}}, "log10_rate_of_the_fastest_reaction_per_site_per_second": {"r²SCAN+rVV10": [4.2, 4.1, 4.1], "rev-vdW-DF2": [4.2, 4.1, 4.1], "optB88-vdW": [4.2, 4.1, 4.1], "spread": [0.0, 0.0, 0.0]}, "other_reactions": [{"equation": "Ru(EtCp)₂ → Ru(EtCp)* + EtCp*", "no_result": "DFT followed it, but its top, its product or its rate was unsound, so its values are left out. As calculated it wasn't clearly faster than those that are given, though it might be."}], "notes_on_the_results": {"doubts": ["The bound molecule comes within 2.3 Å of its periodic image, so its energy includes that contact.", "The bound molecule has a bond far longer than in the gas (Ru–C, by 114%), so it's only loosely called whole. Its binding, and the barriers that count from it, are those of a molecule that has already opened or partly come apart."]}}, "SiOCH": {"cell": "1.45 nm², 109 atoms before the gas, 1×1 k-points and 540 eV", "whole_molecule": {"held_by": "no bond or hydrogen bond, going by distances", "shortest_distances_Å": {"its C to the face's H": 2.1}, "bader_charge_of_the_bound_molecule_e": 0.03, "binding_energy_eV": {"r²SCAN+rVV10": -0.84, "rev-vdW-DF2": -0.77, "optB88-vdW": -1.1, "HSE06-D3(BJ)": -0.97, "ωB97M-V": -0.9, "spread": "0.33 eV (39%)"}, "vibrations": "calculated", "desorption": {"log10_prefactor_per_second_at_250_C": 17.3, "log10_rate_constant_per_second": {"r²SCAN+rVV10": [8.6, 10.3, 11.4], "rev-vdW-DF2": [9.3, 10.9, 11.9], "optB88-vdW": [5.5, 7.8, 9.3], "HSE06-D3(BJ)": [7.0, 9.0, 10.3], "ωB97M-V": [7.8, 9.6, 10.8], "spread": [3.8, 3.1, 2.6]}}}, "fastest_reaction_by_r²SCAN+rVV10_at_250_C": {"equation": "O–H* + Ru(EtCp)₂ → O–Ru(EtCp)* + EtCpH", "doubts": ["Some of these results are doubtful; see the notes after them."], "sort": "exchange of its EtCp with the face's O–H", "lengths_at_its_top_Å": {"O–H, parting": 1.24, "H–C, forming": 1.35, "Ru–O, forming": 2.17}, "barrier_eV": {"r²SCAN+rVV10": 2.02, "rev-vdW-DF2": 1.98, "optB88-vdW": 1.91, "HSE06-D3(BJ)": 2.21, "ωB97M-V": 2.35, "spread": "0.44 eV (22%)"}, "reaction_energy_with_the_by_product_in_the_gas_eV": {"r²SCAN+rVV10": 1.98, "rev-vdW-DF2": 1.89, "optB88-vdW": 1.57, "HSE06-D3(BJ)": 1.96, "ωB97M-V": 2.02, "spread": "0.45 eV (23%)"}, "desorption_barrier_of_the_by_product_eV": {"r²SCAN+rVV10": 1.73, "rev-vdW-DF2": 1.62, "optB88-vdW": 1.71, "HSE06-D3(BJ)": 1.57, "ωB97M-V": 1.57, "spread": "0.16 eV (9%)"}, "vibrations": "calculated", "log10_prefactor_per_second_at_250_C": 12.2, "notes_on_the_results": {"doubts": ["A stretch of its way has no located saddle, and a higher one may lie there."]}}, "log10_rate_of_the_fastest_reaction_per_site_per_second": {"r²SCAN+rVV10": [-18.6, -14.5, -11.5], "rev-vdW-DF2": [-17.8, -13.6, -10.9], "optB88-vdW": [-13.9, -10.6, -8.3], "HSE06-D3(BJ)": [-18.7, -14.3, -11.4], "ωB97M-V": [-19.5, -15.1, -12.5], "spread": [5.6, 4.5, 4.2]}}}, "inhibitor_on_the_clean_surfaces": {"Ru(0001)": {"cell": "1.01 nm², 64 atoms before the gas, 3×3 k-points and 570 eV", "whole_molecule": {"held_by": "3 bonds between its C and the face's Ru and 2 bonds between its O and the face's Ru", "shortest_distances_Å": {"its C to the face's Ru": 2.11, "its O to the face's Ru": 2.04}, "its_most_stretched_bond": "O–C, by 12%", "bader_charge_of_the_bound_molecule_e": -1.09, "binding_energy_eV": {"r²SCAN+rVV10": -2.82, "rev-vdW-DF2": -2.21, "optB88-vdW": -2.22, "spread": "0.61 eV (22%)"}, "vibrations": "calculated", "desorption": {"log10_prefactor_per_second_at_250_C": 19.9, "log10_rate_constant_per_second": {"r²SCAN+rVV10": [-13.5, -7.1, -2.8], "rev-vdW-DF2": [-6.2, -1.2, 2.1], "optB88-vdW": [-6.4, -1.3, 2.1], "spread": [7.3, 5.9, 4.9]}}}, "fastest_reaction_by_r²SCAN+rVV10_at_250_C": {"equation": "Hhfac → C₅HF₆O₂* + H*, by C–H scission", "doubts": ["Some of these results are doubtful; see the notes after them."], "sort": "scission of one of its C–H bonds", "lengths_at_its_top_Å": {"C–H, parting": 1.63}, "bader_charge_of_the_gas's_atoms_at_its_end_e": -1.52, "barrier_eV": {"r²SCAN+rVV10": 0.77, "rev-vdW-DF2": 0.69, "optB88-vdW": 0.76, "spread": "0.08 eV (10%)"}, "top_eV": {"r²SCAN+rVV10": -2.05, "rev-vdW-DF2": -1.52, "optB88-vdW": -1.46, "spread": "0.59 eV (29%)"}, "vibrations": "calculated", "log10_prefactor_per_second_at_250_C": 13.9, "notes_on_the_results": {"doubts": ["By r²SCAN+rVV10 at 250 °C its H could return within a second, so its rate holds only if that H is carried off."]}}, "log10_rate_of_the_fastest_reaction_per_site_per_second": {"r²SCAN+rVV10": [5.2, 5.2, 5.2], "rev-vdW-DF2": [5.2, 5.2, 5.2], "optB88-vdW": [5.2, 5.2, 5.2], "spread": [0.0, 0.0, 0.0]}, "other_reactions": [{"equation": "Hhfac → hfac* + H*, by O–H scission", "doubts": ["Some of these results are doubtful; see the notes after them."], "notes_on_the_results": {"doubts": ["Its reaction energy is that of a lower form of the product, to which no way was calculated."]}}]}, "SiOCH": {"cell": "1.45 nm², 109 atoms before the gas, 1×1 k-points and 570 eV", "whole_molecule": {"held_by": "1 hydrogen bond between its O and the face's H", "shortest_distances_Å": {"its O to the face's H": 1.85}, "bader_charge_of_the_bound_molecule_e": -0.01, "binding_energy_eV": {"r²SCAN+rVV10": -0.86, "rev-vdW-DF2": -0.74, "optB88-vdW": -1.03, "HSE06-D3(BJ)": -0.78, "ωB97M-V": -0.88, "spread": "0.29 eV (34%)"}, "vibrations": "calculated", "desorption": {"log10_prefactor_per_second_at_250_C": 18.2, "log10_rate_constant_per_second": {"r²SCAN+rVV10": [9.3, 11.0, 12.2], "rev-vdW-DF2": [10.8, 12.2, "at once"], "optB88-vdW": [7.3, 9.4, 10.8], "HSE06-D3(BJ)": [10.3, 11.8, 12.8], "ωB97M-V": [9.1, 10.8, 12.0], "spread": [3.5, 2.8, null]}}}, "fastest_reaction_by_r²SCAN+rVV10_at_250_C": {"equation": "OH* + Hhfac → hfac* + H₂O", "sort": "condensation of its O–H with the face's O–H group", "lengths_at_its_top_Å": {"O–H, parting": 3.23, "Si–O, parting": 2.75, "H–O, forming": 0.96, "Si–O, forming": 1.69}, "barrier_eV": {"r²SCAN+rVV10": 1.11, "rev-vdW-DF2": 1.18, "optB88-vdW": 1.17, "HSE06-D3(BJ)": 1.2, "ωB97M-V": 1.05, "spread": "0.15 eV (14%)"}, "top_eV": {"r²SCAN+rVV10": 0.25, "rev-vdW-DF2": 0.44, "optB88-vdW": 0.13, "HSE06-D3(BJ)": 0.41, "ωB97M-V": 0.17, "spread": "0.31 eV (124%)"}, "reaction_energy_with_the_by_product_in_the_gas_eV": {"r²SCAN+rVV10": 0.18, "rev-vdW-DF2": 0.28, "optB88-vdW": -0.03, "HSE06-D3(BJ)": 0.2, "ωB97M-V": 0.01, "spread": "0.31 eV (172%)"}, "desorption_barrier_of_the_by_product_eV": {"r²SCAN+rVV10": 0.25, "rev-vdW-DF2": 0.17, "optB88-vdW": 0.23, "HSE06-D3(BJ)": 0.17, "ωB97M-V": 0.23, "spread": "0.08 eV (32%)"}, "vibrations": "calculated", "log10_prefactor_per_second_at_250_C": 12.6}, "log10_rate_of_the_fastest_reaction_per_site_per_second": {"r²SCAN+rVV10": [-4.8, -4.0, -3.5], "rev-vdW-DF2": [-7.1, -5.9, -5.0], "optB88-vdW": [-3.5, -2.9, -2.5], "HSE06-D3(BJ)": [-6.8, -5.6, -4.8], "ωB97M-V": [-3.9, -3.3, -2.8], "spread": [3.6, 3.0, 2.5]}, "other_reactions": [{"equation": "Hhfac → hfac* + H*, by O–H scission, opening one of the face's Si–O bonds", "notes_on_the_results": {"doubts": ["At 250 °C its product mostly falls back."]}}]}}, "inhibitor_layers": {"Ru(0001)": {"form": "a layer of C₅HO₂F₆ from Hhfac, held by C–Ru and O–Ru bonds (Hhfac → C₅HO₂F₆* + ½ H₂)", "molecules_in_the_cell": 4, "molecules_per_nm2": 2.5, "height_Å": 4.5, "bonds_to_the_face": {"O–Ru": {"for_each_molecule": 3.2, "mean_Å": 2.15}, "C–Ru": {"for_each_molecule": 2.2, "mean_Å": 2.24}}, "share_of_the_face_hidden_from_above": 0.97, "widest_opening_from_above_Å": 0.8, "widest_opening_with_one_missing_Å": 3.4, "energy_of_adding_the_first_eV": {"r²SCAN+rVV10": -2.53, "rev-vdW-DF2": -2.0, "optB88-vdW": -2.07, "spread": "0.53 eV (21%)"}}, "SiOCH": {"form": "a layer of C₅HO₂F₆ from Hhfac, held by O–Si bonds, in place of some of the face's OH (Hhfac + OH* → C₅HO₂F₆* + H₂O)", "doubts": ["Some of these results are doubtful; see the notes after them."], "molecules_in_the_cell": 1, "molecules_per_nm2": 0.7, "height_Å": 3.3, "bonds_to_the_face": {"O–Si": {"for_each_molecule": 1.0, "mean_Å": 1.65}}, "share_of_the_face_hidden_from_above": 0.3, "widest_opening_from_above_Å": 7.9, "face's_protons_left_in_the_cell": {"O–H": 1}, "energy_of_adding_the_first_eV": {"r²SCAN+rVV10": 0.1, "rev-vdW-DF2": 0.21, "optB88-vdW": -0.06, "HSE06-D3(BJ)": 0.13, "ωB97M-V": -0.07, "spread": "0.28 eV (280%)"}, "loss_by_H₂": {"equation": "C₅HF₆O₂* + H₂ → Hhfac + H*", "top_eV": {"r²SCAN+rVV10": 1.61, "rev-vdW-DF2": 1.55, "optB88-vdW": 1.62, "HSE06-D3(BJ)": 1.6, "ωB97M-V": 1.87, "spread": "0.32 eV (20%)"}, "reaction_energy_with_the_by_product_in_the_gas_eV": {"r²SCAN+rVV10": 0.98, "rev-vdW-DF2": 0.77, "optB88-vdW": 1.09, "HSE06-D3(BJ)": 0.81, "ωB97M-V": 1.08, "spread": "0.32 eV (33%)"}, "vibrations": "calculated", "log10_rate_per_molecule_per_second": {"r²SCAN+rVV10": [-18.1, -14.2, -11.5], "rev-vdW-DF2": [-17.5, -13.6, -11.0], "optB88-vdW": [-18.3, -14.3, -11.6], "HSE06-D3(BJ)": [-18.1, -14.1, -11.5], "ωB97M-V": [-21.3, -16.7, -13.7], "spread": [3.8, 3.1, 2.7]}}, "notes_on_the_results": {"doubts": ["By r²SCAN+rVV10 this form wouldn't be taken up in 100 s at 100 Pa and then stay for a second, between 100 and 300 °C, so the layer may not form.", "The layer that we call full hides 30% of the face, not counting the face's own groups, and has an opening 7.9 Å wide. Molecules in another form might fill that."]}}}, "precursor_on_a_full_layer": {"Ru(0001)": {"cell": "1.57 nm², with 156 atoms in the slab and its layer, 2×2 k-points and a cutoff of 570 eV", "not_searched": ["The clean face's reaction Ru(EtCp)₂ → Ru(EtCp)* + EtCp* wasn't searched here."], "whole_molecule": {"held_by": "no bond or hydrogen bond, going by distances", "shortest_distances_Å": {"its H to an inhibitor's F": 2.51}, "height_of_its_Ru_above_the_undisturbed_layer's_highest_heavy_atom_Å": 1.5, "bader_charge_of_the_bound_molecule_e": 0.28, "binding_energy_eV": {"r²SCAN+rVV10": -0.74, "rev-vdW-DF2": -0.62, "optB88-vdW": -0.92, "spread": "0.30 eV (41%)"}, "vibrations": "estimated", "desorption": {"log10_prefactor_per_second_at_250_C": 18.2, "log10_rate_constant_per_second": {"r²SCAN+rVV10": [10.7, 12.2, "at once"], "rev-vdW-DF2": [12.2, "at once", "at once"], "optB88-vdW": [8.6, 10.5, 11.7], "spread": [3.6, null, null]}}}, "fastest_reaction_by_r²SCAN+rVV10_at_250_C": {"equation": "Ru(EtCp)₂ → C₁₄H₁₇Ru* + H*, by C–H scission", "doubts": ["Some of these results are doubtful; see the notes after them."], "sort": "scission of one of its C–H bonds", "lengths_at_its_top_Å": {"C–H, parting": 1.58}, "barrier_eV": {"r²SCAN+rVV10": 1.01, "rev-vdW-DF2": 1.09, "optB88-vdW": 1.07, "spread": "0.08 eV (8%)"}, "reaction_energy_eV": {"r²SCAN+rVV10": -0.57, "rev-vdW-DF2": -0.27, "optB88-vdW": -0.52, "spread": "0.30 eV (53%)"}, "vibrations": "estimated", "log10_prefactor_per_second_at_250_C": 12.7, "notes_on_the_results": {"doubts": ["By r²SCAN+rVV10 at 250 °C its H could return within a second, so its rate holds only if that H is carried off.", "The search moved inhibitors by up to 2.8 Å across the face, and the energies include that. No barrier to those moves was calculated, so the layer may block more than this shows."]}}, "log10_rate_of_the_fastest_reaction_per_site_per_second": {"r²SCAN+rVV10": [-3.4, -3.1, -2.8], "rev-vdW-DF2": [-5.9, -5.1, -4.5], "optB88-vdW": [-2.0, -1.9, -1.9], "spread": [3.9, 3.2, 2.6]}}, "SiOCH": "It wasn't calculated, since this layer isn't shown to stay at any of these temperatures, by any of the methods."}, "precursor_on_a_layer_with_one_molecule_missing": {"Ru(0001)": {"cell": "1.57 nm², with 142 atoms in the slab and its layer, 2×2 k-points and a cutoff of 570 eV", "not_searched": ["No further reaction was searched, since in the learned potential the precursor reacts freely with the face itself."], "whole_molecule": {"held_by": "bonding of its C to the face's Ru", "shortest_distances_Å": {"its C to the face's Ru": 2.51}, "height_of_its_Ru_above_the_undisturbed_layer's_highest_heavy_atom_Å": 0.4, "bader_charge_of_the_bound_molecule_e": 0.45, "binding_energy_eV": {"r²SCAN+rVV10": -1.37, "rev-vdW-DF2": -0.96, "optB88-vdW": -1.31, "spread": "0.41 eV (30%)"}, "vibrations": "estimated", "desorption": {"log10_prefactor_per_second_at_250_C": 18.5, "log10_rate_constant_per_second": {"r²SCAN+rVV10": [2.6, 5.7, 7.7], "rev-vdW-DF2": [7.4, 9.6, 11.0], "optB88-vdW": [3.3, 6.2, 8.2], "spread": [4.8, 3.9, 3.3]}}}, "fastest_reaction_by_r²SCAN+rVV10_at_250_C": {"equation": "Ru(EtCp)₂ → C₁₄H₁₇Ru* + H*, by C–H scission", "doubts": ["Some of these results are doubtful; see the notes after them."], "sort": "scission of one of its C–H bonds", "lengths_at_its_top_Å": {"C–H, parting": 1.62}, "barrier_eV": {"r²SCAN+rVV10": 0.01, "rev-vdW-DF2": 0.04, "optB88-vdW": 0.26, "spread": "0.25 eV"}, "top_eV": {"r²SCAN+rVV10": -1.36, "rev-vdW-DF2": -0.93, "optB88-vdW": -1.05, "spread": "0.43 eV (32%)"}, "reaction_energy_eV": {"r²SCAN+rVV10": -1.81, "rev-vdW-DF2": -1.3, "optB88-vdW": -1.42, "spread": "0.51 eV (28%)"}, "vibrations": "estimated", "notes_on_the_results": {"doubts": ["By r²SCAN+rVV10 at 250 °C its H could return within a second, so its rate holds only if that H is carried off."]}}, "log10_rate_of_the_fastest_reaction_per_site_per_second": {"r²SCAN+rVV10": [4.2, 4.1, 4.1], "rev-vdW-DF2": [4.2, 4.1, 4.1], "optB88-vdW": [4.2, 4.1, 4.1], "spread": [0.0, 0.0, 0.0]}}, "SiOCH": "It wasn't calculated, since this layer isn't shown to stay at any of these temperatures, by any of the methods."}, "comparison": {"about": "These are calculated steps on ideal slabs, and no forecast of whether or where a film grows, even where the methods agree. A rule that we built on such steps called 22 of 50 published cases of selective deposition rightly (44%), where always saying “no selectivity” gets 25. What follows comes from the same states as the rates above. The precursor's uptake is how often an empty site gains it for at least a second. Where the bound molecule stays that long, every collision is assumed to count, less any that a calculated saddle before that state turns back. Otherwise it's the collisions times the chance of its likeliest reaction that leaves its central atom there. It has a range where a product can fall back or carry that atom off, or where the whole molecule, if it ignored its neighbours, would fill most sites but leaves within a second, as the further step that uses that state up takes a second or no time. Where r²SCAN+rVV10 has a by-product leave within that second, its calculated exit is the further step, and gives no range. By our own criterion the inhibitor stays where a lone molecule takes the layer's form within 100 s at 100 Pa, and then can't return to the gas within a second. A form that loses an H to a metal, or an acidic one to a bare metallic nitride's N or a metal's adsorbed O (whose hop to the metal is assumed), stays instead unless it's over 0.2 eV uphill in free energy, with that H adsorbed or gone as H₂ at 0.1 Pa, and always where we lack the H's energy. The layer is then taken to be complete, unless heat removes one of its molecules, or takes one over the top of a scission on a metal (other than a β hydrogen's), within a second, which may only thin it, and the precursor then has no rate. Nor has it where a form that wouldn't last crosses such a top, or loses one of two fragments other than H, sooner than it returns to the gas. Otherwise, where no form stays the surface is taken to be clean, though a few molecules may still break there, and where only another form does, whose layer wasn't calculated, the precursor has no rate. A layer is full by our own cut-off on what a further molecule gains, and a missing molecule's site is as it was before the inhibitor came. Further bonds, cross-links and reactions of a molecule's leftover ligands are left out, and only a few sorts of loss were searched. A form that has given off a by-product is assumed not to return, though on a hydroxylated oxide it might, by taking a neighbouring OH's proton.", "the_inhibitor's_fate": {"Ru(0001)": {"note": "These leave out its decomposition, which has no calculated rate.", "r²SCAN+rVV10": ["stays unless it decomposes", "stays unless it decomposes", "stays unless it decomposes"], "rev-vdW-DF2": ["stays unless it decomposes", "stays unless it decomposes", "stays unless it decomposes"], "optB88-vdW": ["stays unless it decomposes", "stays unless it decomposes", "stays unless it decomposes"]}, "SiOCH": {"r²SCAN+rVV10": ["reacts too slowly to stay", "reacts too slowly to stay", "reacts too slowly to stay"], "rev-vdW-DF2": ["reacts too slowly to stay", "reacts too slowly to stay", "reacts too slowly to stay"], "optB88-vdW": ["reacts too slowly to stay", "reacts too slowly to stay", "reacts too slowly to stay"], "HSE06-D3(BJ)": ["reacts too slowly to stay", "reacts too slowly to stay", "reacts too slowly to stay"], "ωB97M-V": ["reacts too slowly to stay", "reacts too slowly to stay", "reacts too slowly to stay"]}}, "log10_of_the_precursor's_uptake_on_Ru(0001)_over_that_on_SiOCH": {"without the inhibitor": {"r²SCAN+rVV10": ["18.8 to 22.8", 18.6, 15.6], "rev-vdW-DF2": ["19.1 to 22.0", 17.8, 15.0], "optB88-vdW": ["14.4 to 18.1", 14.7, 12.4], "spread": [4.7, 3.9, 3.2]}}, "at_250_C": {"the inhibitor": "By r²SCAN+rVV10, on Ru(0001) the inhibitor stays unless it decomposes, and on SiOCH it reacts too slowly to stay. On Ru(0001) no rate is given for the layer's loss by heat or H₂. On SiOCH the inhibitor would react in about 10^4.0 s, so a longer dose or a slightly lower barrier would leave some of it. The film's own surface is like Ru(0001), so in this model further doses of the inhibitor would fare on the film as they do there.", "without the inhibitor": "By r²SCAN+rVV10, on Ru(0001) the precursor binds by 3.2 eV and stays, and is assumed to be taken up at every collision, which is an upper limit, as any barrier on its way in is left out. On Ru(0001) its bound state already has a bond far longer than in the gas, and so is partly reacted. On SiOCH the precursor is taken up by reacting (O–H* + Ru(EtCp)₂ → O–Ru(EtCp)* + EtCpH), at under 10^-10 s⁻¹. On SiOCH part of that reaction's way has no calculated top, so the rate may be too high. Its calculated uptake is at least tenfold faster on Ru(0001) by all 3 methods."}}, "run_times": {"about": "Measured hours of all the calculations that this pair draws on, most of which other records share. A card is a GPU.", "programs": ["dft", "dft", "PET-MAD-S 1.6.0", "dft-python", "simple-dftd3 1.7"], "r²SCAN+rVV10": {"core_hours": 2074.14, "card_hours": 0.3}, "rev-vdW-DF2": {"core_hours": 230.24}, "optB88-vdW": {"core_hours": 233.09}, "HSE06-D3(BJ)": {"core_hours": 3.66, "card_hours": 0.11}, "ωB97M-V": {"core_hours": 6.62, "card_hours": 0.3}, "searches, and other runs": {"core_hours": 663.44, "card_hours": 0.24}}}